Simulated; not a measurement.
{"formula": "MgPdGa5", "space_group": "P4/mmm", "property": "electric field gradients and quadrupole couplings", "method": {"name": "r²SCAN", "program": "dft", "known_error": "In our tests on 74 crystals, 83 quadrupole couplings of various elements lay typically 10% from the measured ones, and within 25% four times in five, though small ones can be far off."}, "notes": ["The gradients are for atoms at rest. Vzz is the tensor's principal value of largest size. A coupling is the size of eQVzz/h, for the isotope's tabulated quadrupole moment Q (Stone, IAEA, INDC(NDS)-0833, 2021). A site's number counts its element's sites in the structure's order."], "caution": "Some of these results are doubtful; see the notes after them.", "values": {"sites": {"Mg": {"Vzz_1e21_V_per_m2": -0.3, "asymmetry": 0.0, "isotope": "25Mg", "quadrupole_coupling_size_MHz": 1.45, "highest_NQR_line_MHz": 0.435}, "Pd": {"Vzz_1e21_V_per_m2": null}, "Ga1": {"Vzz_1e21_V_per_m2": -1.86, "asymmetry": 0.0, "Vzz_axis": "along c", "isotope": "69Ga", "quadrupole_coupling_size_MHz": 7.67, "highest_NQR_line_MHz": 3.84}, "Ga2": {"Vzz_1e21_V_per_m2": 7.97, "asymmetry": 0.52, "Vzz_axis": "at right angles to c", "isotope": "69Ga", "quadrupole_coupling_size_MHz": 32.9, "highest_NQR_line_MHz": 17.2}}}, "structure": {"cell": {"a": 4.425, "c": 6.274}, "sites": [["Mg", "1a", 0, 0, 0], ["Pd", "1b", 0, 0, 0.5], ["Ga", "1c", 0.5, 0.5, 0], ["Ga", "4i", 0, 0.5, 0.2826]], "relaxed_in": "r²SCAN", "starting_structure": "a calculated one from the Alexandria database"}, "ground_state": {"method": "r²SCAN", "program": "dft", "energy_above_hull_meV_per_atom": 69, "magnetic_order": "none"}, "notes_on_the_results": {"notes": ["In 10²¹ V/m², Vzz comes out as +0.85 (asymmetry 0.00) at Pd. That isn't given as a value, since it changes much with the k-points.", "By Löwdin's projections, Ga1's p orbital along the axis of Vzz holds 0.73 electrons, and the two across it 0.77 each on average; Ga2's p orbital along the axis of Vzz holds 0.55 electrons, and the two across it 0.79 each on average. These counts move charge from anions to cations, so they compare only between sites with like neighbours, and to about 0.03 electron. In our tests such counts followed large changes of a gradient, but not always those of about 10%.", "At Mg, a coarser mesh of k-points may change the gradient by up to a quarter, or by 0.04 × 10²¹ V/m² where it is small."]}, "run_times": {"this_property": ["r²SCAN single point with electric field gradients (7 atoms, 3,042 k-points): 11 s on 16 vCPUs (AMD EPYC).", "r²SCAN single point with electric field gradients (7 atoms, 1,400 k-points): 17 s on 4 vCPUs (AMD EPYC).", "r²SCAN single point (7 atoms, 720 k-points): 19 s on 4 vCPUs (AMD EPYC).", "Together these used 5.3 vCPU-minutes."]}}